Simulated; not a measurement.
{"formula": "CeIr2Si2", "space_group": "P4/nmm", "property": "Bader charges", "method": {"name": "r²SCAN, with Bader's analysis of the density", "program": "our DFT code", "known_error": "In our tests on over 100 crystals, our DFT code's and VASP's mean charges of an element differed by 0.01 e in the median, and by about 0.3 e at most, in perchlorates, where our DFT code's match a calculation with all the electrons."}, "notes": ["Sites are numbered by element in the order of the structure's list, and are given only where an element's atoms differ by 0.05 e or more.", "A Bader charge is not an oxidation state: in a salt it's usually smaller, and in an alloy it also counts how the atoms share the space.", "Our own script averages the atoms' charges, and gives any maximum of the density on a bond between two like atoms of a non-metal or metalloid to those atoms.", "Electrons between the atoms, as in an electride, count as an atom's unless the density has a maximum there.", "The values leave out spin–orbit coupling.", "The remaining notes are on the crystal's structure and ground state.", "r²SCAN leaves the 4f electron of trivalent Ce at the Fermi level, which can make an insulator a metal. A partly filled 4f shell has several states in r²SCAN, and a calculation can end in one that is up to 0.1 eV per atom above the lowest.", "r²SCAN can give a metal moments that are too large, or that the real one lacks, and can choose the wrong order."], "caution": "The crystal's structure or ground state is in some doubt; see the notes after the results.", "values": {"mean_charges_e": {"Ce": 1.63, "Ir": -1.78, "Si": 0.97}, "charges_of_unlike_sites_e": {"Ir1": -1.4, "Ir2": -2.16}, "mean_basin_volumes_Å3": {"Ce": 18.4, "Ir": 22.6, "Si": 10.8}}, "structure": {"origin_choice": 2, "cell": {"a": 4.157, "c": 9.859}, "sites": [["Ce", "2c", 0.25, 0.25, 0.2564], ["Ir", "2a", 0.75, 0.25, 0], ["Ir", "2c", 0.25, 0.25, 0.6274], ["Si", "2b", 0.75, 0.25, 0.5], ["Si", "2c", 0.25, 0.25, 0.8708]], "relaxed_in": "r²SCAN", "starting_structure": "a calculated one from the Materials Project"}, "ground_state": {"method": "r²SCAN", "program": "our DFT code", "energy_above_hull_meV_per_atom": 0, "magnetic_order": "antiferromagnetic", "kind_of_order_is_decided_in_this_method": false}, "notes_on_the_results": {"notes": ["The remaining notes are on the crystal's structure and ground state.", "The magnetic order is undecided, since the lowest states are too close to rank with confidence."]}, "run_times": {"this_property": ["Our DFT code, r²SCAN single point with Bader charges (20 atoms, 288 k-points, spin-polarised): 49 s on 16 vCPUs (AMD EPYC)."]}}